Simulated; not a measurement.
{"formula": "Li4HfS4", "space_group": "C2/m", "property": "effective masses", "method": {"name": "r²SCAN without spin–orbit coupling or phonons, as the bare bands' conductivity masses, averaged over each edge's carriers at 300 K", "program": "The DFT code and BoltzTraP2 26.3.1", "known_error": "In our tests against HSE06 with spin–orbit coupling, r²SCAN's mean masses were 8% off for the electrons of 12 semiconductors and 13% off for the holes of nine, which were mostly too light."}, "notes": ["A carrier's mass is the harmonic mean over directions.", "The distance to the next band is the least at one k-point, among the states within 0.1 eV of the edge.", "Values are capped at 50 mₑ. A heavier mass is only rough, and the interpolation's noise can make it far too light.", "Coordinates of k are in the reciprocal axes of the conventional cell.", "The remaining notes are on the crystal's structure and ground state.", "The gap in r²SCAN is typically 20 to 30% too narrow, by our tests."], "structure": {"cell": {"a": 12.432, "b": 3.709, "c": 9.191, "beta": 125.97}, "sites": [["Li", "4i", 0.2073, 0, 0.8165], ["Li", "4i", 0.3495, 0, 0.6226], ["Hf", "2a", 0, 0, 0], ["S", "4i", 0.229, 0, 0.2976], ["S", "4i", 0.424, 0, 0.116]], "relaxed_in": "r²SCAN", "starting_structure": "a calculated one from the Alexandria database"}, "values": {"electron_mass_mₑ": 0.64, "electron_masses_by_direction_mₑ": {"along b": 0.24, "along a": 2.1, "normal to the ab plane": "over 50"}, "electron_density_of_states_mass_mₑ": 2.2, "effective_density_of_conduction_states_at_300_K_per_cm3": 8.3e+19, "conduction_bottom_at": "zone-boundary point k = (1, 0, −0.5)", "distance_to_the_next_conduction_band_eV": 1.57, "hole_mass_mₑ": 0.68, "hole_masses_by_direction_mₑ": {"along b": 0.29, "normal to the ab plane": 1.6, "along a": 3.6}, "hole_density_of_states_mass_mₑ": 1.1, "effective_density_of_valence_states_at_300_K_per_cm3": 2.9e+19, "valence_top_at": "zone-boundary point k = (1, 0, −0.5)", "distance_to_the_next_valence_band_eV": 0.38}, "ground_state": {"method": "r²SCAN", "program": "dft", "energy_above_hull_meV_per_atom": 42, "magnetic_order": "none"}, "notes_on_the_results": {"notes": ["Electrons, whose edge lies at the zone-boundary point k = (1, 0, −0.5): 0.24 mₑ along b, 2.09 along a and 510 normal to the ab plane, with a harmonic mean of 0.64. Their density-of-states mass, with all bands and valleys, is 2.21 mₑ. At the edge's own wavevector, the next band lies 1.83 eV higher. Among the states within 0.1 eV of the edge, that vertical distance falls to about 1.57 eV."]}, "run_times": {"this_property": ["r²SCAN single point with band energies (9 atoms, 60 k-points, bands at 88 k-points): 21 s on 4 vCPUs (Intel Xeon).", "r²SCAN single point with band energies, 4 runs (9 atoms, 60 k-points): from 7 s (bands at 254 k-points) to 11 s (bands at 320 k-points) on 16 vCPUs (Intel Xeon), summing to 37 s.", "BoltzTraP2, band interpolation and Boltzmann transport (9 atoms, 3 bands, 582 irreducible k-points): 5 s on 4 vCPUs (Intel Xeon).", "Together these used 12 vCPU-minutes."]}}